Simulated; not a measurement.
{"formula": "Nd3NiGaS7", "space_group": "P6_3", "property": "effective masses", "method": {"name": "r²SCAN without spin–orbit coupling or phonons, as the bare bands' conductivity masses, averaged over each edge's carriers at 300 K", "program": "Our DFT code and BoltzTraP2 26.3.1", "known_error": "We have no test on magnets or on bands as narrow as its electrons', whose masses depend strongly on the functional, and whose real carriers often hop as small polarons."}, "notes": ["A carrier's mass is the harmonic mean over directions.", "The distance to the next band is the least at one k-point, among the states within 0.1 eV of the edge.", "Real 4f levels, which are left out, can lie within the gap, and then take the place of a band edge.", "The moments are held in their order, which a real crystal may have lost at 300 K. Another order, even of nearly the same energy, can halve or double a heavy mass.", "Coordinates of k are in the reciprocal axes of the conventional cell.", "The remaining notes are on the crystal's structure and ground state.", "Nd is calculated as trivalent, with its 4f electrons held in the core, so their moment and levels are left out. Its PAW file is pslibrary's, regenerated with an added f projector that was set by agreement with VASP.", "r²SCAN can choose the wrong magnetic order, or give one to a crystal that really has none."], "caution": "Some of these results are doubtful; see the notes after them.", "values": {"electron_mass_mₑ": 5.0, "electron_masses_by_direction_mₑ": {"in the ab plane": 6.1, "along c": 3.8}, "electron_density_of_states_mass_mₑ": 5.6, "effective_density_of_conduction_states_at_300_K_per_cm3": 3.4e+20, "conduction_bottom_at": "L", "distance_to_the_next_conduction_band_of_its_spin_eV": 0.0, "hole_mass_mₑ": 2.6, "hole_masses_by_direction_mₑ": {"in the ab plane": 2.2, "along c": 4.4}, "hole_density_of_states_mass_mₑ": 6.9, "effective_density_of_valence_states_at_300_K_per_cm3": 4.6e+20, "valence_top_at": "near k = (0.2, 0, 0.33)", "distance_to_the_next_valence_band_of_its_spin_eV": 0.0}, "structure": {"cell": {"a": 9.881, "c": 6.208}, "sites": [["Nd", "6c", 0.1554, 0.3757, 0], ["Ni", "2a", 0, 0, 0.3222], ["Ga", "2b", "1/3", "2/3", 0.4235], ["S", "2b", "1/3", "2/3", 0.7846], ["S", "6c", 0.0915, 0.5686, 0.2765], ["S", "6c", 0.0962, 0.2265, 0.5836]], "relaxed_in": "r²SCAN", "starting_structure": "a calculated one from the Materials Project"}, "ground_state": {"method": "r²SCAN", "program": "our DFT code", "energy_above_hull_meV_per_atom": 0, "magnetic_order_without_4f_moments": "antiferromagnetic"}, "notes_on_the_results": {"notes": ["HSE06 puts the valence top at Γ, so the holes' masses may differ from these.", "The gap of these bands, 1.64 eV, is well under HSE06's, 2.90, but HSE06 can overstate the gaps of such compounds, so either may be the nearer.", "The remaining notes are on the crystal's structure and ground state.", "Without a U, the gap in r²SCAN of a compound with moments on an open d shell can be several times too narrow."]}, "run_times": {"this_property": ["Our DFT code, r²SCAN single point with band energies, 6 runs (24 atoms, 96 k-points, spin-polarised): from 43 s (bands at 1 k-point) to 4.5 min (bands at 320 k-points) on 16 vCPUs (AMD EPYC), summing to 16 min.", "BoltzTraP2, band interpolation and Boltzmann transport (24 atoms, 14 bands, 497 irreducible k-points): 6 s on 4 vCPUs (AMD EPYC).", "Together these used 4.2 vCPU-hours."]}}